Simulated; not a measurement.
{"formula": "PbZrF6", "space_group": "Cmme", "property": "refractive index and optical absorption", "method": {"name": "r²SCAN by independent particles, moved to HSE06's gap, without excitons, local fields, phonons or spin–orbit coupling", "program": "dft", "known_error": "In our tests on 54 crystals with direct gaps over 1.2 eV, it missed the refractive index measured below the gap by 3% on average, while Abbe numbers were about a quarter too high, and absorption near the edge was often only half the measured."}, "notes": ["If p, d or f levels of Pb form a band edge, spin–orbit coupling mixes them, which can brighten a weak or forbidden transition, though not one that parity forbids, and can shrink the spread between polarisations.", "The onsets share the error of HSE06's gap. In our tests on ten halides of Tl or Pb, HSE06 without spin–orbit coupling missed the measured gap by 0.3 eV on average, either way.", "In our tests on five halides of Tl or Pb, HSE06's gap with the coupling was 0.4 to 1.0 eV narrower than the measured one.", "Coordinates of k are in the reciprocal axes of the conventional cell.", "The remaining notes are on the crystal's structure and ground state.", "The gap of a halide in r²SCAN is typically 25 to 35% too narrow, by our tests.", "With spin–orbit coupling a gap in r²SCAN is usually too narrow, so it needn't be nearer the real one than the gap without."], "caution": "Some of these results are doubtful; see the notes after them.", "values": {"refractive_index_at_long_wavelengths": 1.69, "electronic_permittivity": 2.85, "refractive_index_at_589_nm": 1.71, "refractive_index_at_589_nm_by_polarisation": {"along a": 1.7, "along b": 1.72, "along c": 1.71}, "birefringence_at_long_wavelengths": 0.017, "birefringence_at_589_nm": 0.017, "abbe_number": 51, "onset_of_direct_absorption_at_1_per_μm_eV": 6.84, "onset_above_band_gap_eV": 0.27, "onset_of_direct_absorption_at_10_per_μm_eV": 7.0, "direct_absorption_at_589_nm_per_μm": 0, "efficiency_of_an_ideal_solar_cell_0.5_μm_thick_by_direct_absorption_percent": 0.0}, "structure": {"cell": {"a": 7.542, "b": 11.221, "c": 5.334}, "sites": [["Pb", "4g", 0, 0.25, 0.4686], ["Zr", "4a", 0.25, 0, 0], ["F", "8m", 0, 0.0701, 0.1616], ["F", "16o", 0.1871, 0.1281, 0.7441]], "relaxed_in": "r²SCAN", "starting_structure": "a calculated one from the Materials Project"}, "ground_state": {"method": "r²SCAN", "program": "dft", "energy_above_hull_meV_per_atom": 0, "magnetic_order": "none"}, "notes_on_the_results": {"notes": ["Every transition is moved up by 0.94 eV, which makes the least direct gap 6.57 eV, as in HSE06. That is also its band gap.", "The transition across r²SCAN's least direct gap, at the zone-boundary point k = (0, 1, 0), is forbidden or nearly so: its Kane energy 2|p|²/m is under 0.01 eV. The first transition at that point whose mean Kane energy is 1 eV or more lies 0.54 eV higher.", "Some polarisation reaches 1 per μm at 6.82 eV, and at 7.11 eV all of them do, a spread of 0.29 eV. By axis, it is first reached at 6.82 eV along a, 7.11 eV along b and 6.89 eV along c.", "Up to 14 eV, the mean ε₂, smoothed, has peaks of 1.2 at 7.3 eV, 5.8 at 9.2 eV and 1.6 at 13.6 eV.", "Spin–orbit coupling, which is left out, narrows the least direct gap by 0.45 eV, and may move the onsets by as much."]}, "run_times": {"this_property": ["HSE06 single point with band energies (16 atoms, 36 k-points, bands at 5 k-points): 24 s on 16 vCPUs (AMD EPYC).", "r²SCAN single point with independent-particle optics, 2 runs (16 atoms, 72 k-points): 12 s (1 k-point for the optics, 44 empty bands) and 3.5 min (62 empty bands) on 4 vCPUs (AMD EPYC).", "Together these used 21 vCPU-minutes."]}}